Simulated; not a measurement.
{"formula": "CsPdH2", "space_group": "Cmcm", "property": "orbital make-up of the electronic states", "method": {"name": "r²SCAN, with Löwdin's projections of the states", "program": "our DFT code", "known_error": "In our tests on 61 crystals, our DFT code and VASP agreed within 0.05 eV on a centre and 1 point on a share nine times in ten, but another choice of orbitals often changes a share by 10 to 60% of itself, and typically moves a centre by 0.1 eV, or by 0.3 for an early metal's d and 0.7 for a metal's p."}, "notes": ["Our DFT code projects the states on free atoms' orbitals, made orthogonal by Löwdin's method, and our own script averages over energy, so counts and shares are approximate.", "A shell's centre is the mean energy of the middle 80% of its filled states, over all its element's atoms, and its marks are the means around their 10% and 90% points. Its count includes its share of the bonds, so a formally empty shell has one too.", "Energies are from the Fermi level, and states are counted down to −12 eV, or −17 for Cs 5p. A shell may have gaps between its marks, so its centre is a mean and needn't be a level. Weight in a distant band can pull a mark far out, and the centre too.", "Densities of states are of both spins, and are converged to about 5%, except beside narrow peaks and in dips. Those at the Fermi level are averaged over about 0.1 eV, so beside a steep edge they take in its tail.", "The empty d shell of Cs isn't projected on, though those of Ca, Sr and Ba are. So the other atoms' figures take in part of that weight, and can read up to about a fifth higher than they would beside one of those three.", "These states are calculated without spin–orbit coupling, which would split Cs 5p."], "caution": "Some of these results are doubtful; see the notes after them.", "structure": {"cell": {"a": 5.743, "b": 11.393, "c": 5.45}, "sites": [["Cs", "4c", 0, 0.1521, 0.25], ["Pd", "4c", 0, 0.4937, 0.25], ["H", "8f", 0, 0.4014, 0.5044]], "relaxed_in": "r²SCAN", "starting_structure": "a calculated one from the Alexandria database"}, "values": {"filled_shells": {"Cs 5p": {"electrons_per_atom": 6.0, "centre_eV": -10.57, "lower_mark_eV": -10.8, "upper_mark_eV": -10.3}, "Pd 4d": {"electrons_per_atom": 9.4, "centre_eV": -3.21, "lower_mark_eV": -6.0, "upper_mark_eV": -2.2}, "H 1s": {"electrons_per_atom": 1.3, "centre_eV": -5.48, "lower_mark_eV": -7.8, "upper_mark_eV": -2.3}}, "states_at_the_fermi_level_per_eV_per_atom": 0.13, "mean_states_per_eV_per_atom_in_ranges_from_the_fermi_level": {"−1.5 to 0 eV": 0.085, "−0.3 to 0 eV": 0.091, "0 to 0.3 eV": 0.16, "0 to 1.5 eV": 0.26}, "shares_at_the_fermi_level_percent": {"H 1s": 28, "Pd 4d": 23, "the rest": 49}, "states_at_the_fermi_level_per_eV_per_atom_of_its_element": {"Pd 4d": 0.12, "H 1s": 0.073}}, "ground_state": {"method": "r²SCAN", "program": "our DFT code", "energy_above_hull_meV_per_atom": 0, "magnetic_order": "none"}, "notes_on_the_results": {"notes": ["Within 1.5 eV of the Fermi level the density of states, per eV and atom and averaged over about 0.1 eV, is highest (0.48) at +1.30 eV. Within 1.5 eV of the Fermi level it is lowest (0.082) at −0.50 eV.", "The rest of the states lies in shells that aren't named, such as most elements' outer s, or in no orbital, as between the atoms. At the Fermi level it is so large that the named shells are a poor description. Most metals' empty p shells aren't projected on, so their neighbours' counts and shares take in part of that weight."]}, "run_times": {"this_property": ["Our DFT code, r²SCAN single point with density of states (8 atoms, 7×7×7 k-mesh, 2,028-point k-mesh for the density of states): 11 s on 16 vCPUs (AMD EPYC)."]}}